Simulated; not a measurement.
{"formula": "ScPdP", "space_group": "P2_1/m", "property": "orbital make-up of the electronic states", "method": {"name": "r²SCAN, with Löwdin's projections of the states", "program": "our DFT code", "known_error": "In our tests on 61 crystals, our DFT code and VASP agreed within 0.05 eV on a centre and 1 point on a share nine times in ten, but another choice of orbitals often changes a share by 10 to 60% of itself, and typically moves a centre by 0.1 eV, or by 0.3 for an early metal's d and 0.7 for a metal's p."}, "notes": ["Our DFT code projects the states on free atoms' orbitals, made orthogonal by Löwdin's method, and our own script averages over energy, so counts and shares are approximate.", "A shell's centre is the mean energy of the middle 80% of its filled states, over all its element's atoms, and its marks are the means around their 10% and 90% points. Its count includes its share of the bonds, so a formally empty shell has one too.", "Energies are from the Fermi level, and states are counted down to −12 eV, or −17 for Sc 3d and P 3p. A shell may have gaps between its marks, so its centre is a mean and needn't be a level. Weight in a distant band can pull a mark far out, and the centre too.", "Densities of states are of both spins, and are converged to about 5%, except beside narrow peaks and in dips. Those at the Fermi level are averaged over about 0.1 eV, so beside a steep edge they take in its tail.", "The rest of the states lies in shells that aren't named, such as most elements' outer s, or in no orbital, as between the atoms. Most metals' empty p shells aren't projected on, so their neighbours' counts and shares take in part of that weight.", "The d shell of Sc is wide enough to take in part of the neighbours' states, so its weight in the filled states and at the Fermi level can be too high."], "caution": "The crystal's structure or ground state is in some doubt; see the notes after the results.", "values": {"filled_shells": {"Sc 3d": {"electrons_per_atom": 1.9, "centre_eV": -2.94, "lower_mark_eV": -7.7, "upper_mark_eV": -0.8}, "Pd 4d": {"electrons_per_atom": 9.3, "centre_eV": -3.99, "lower_mark_eV": -5.9, "upper_mark_eV": -1.9}, "P 3p": {"electrons_per_atom": 4.0, "centre_eV": -4.34, "lower_mark_eV": -6.5, "upper_mark_eV": -1.4}}, "states_at_the_fermi_level_per_eV_per_atom": 0.14, "mean_states_per_eV_per_atom_in_ranges_from_the_fermi_level": {"−1.5 to 0 eV": 0.37, "−0.3 to 0 eV": 0.19, "0 to 0.3 eV": 0.1, "0 to 1.5 eV": 0.53}, "shares_at_the_fermi_level_percent": {"Sc 3d": 52, "Pd 4d": 22, "P 3p": 18, "the rest": 8}, "states_at_the_fermi_level_per_eV_per_atom_of_its_element": {"Sc 3d": 0.22, "Pd 4d": 0.097, "P 3p": 0.078}}, "structure": {"cell": {"a": 6.573, "b": 3.827, "c": 11.286, "beta": 90.33}, "sites": [["Sc", "2e", 0.0364, 0.25, 0.1207], ["Sc", "2e", 0.1615, 0.25, 0.4201], ["Sc", "2e", 0.5393, 0.25, 0.21], ["Pd", "2e", 0.1208, 0.25, 0.7084], ["Pd", "2e", 0.5036, 0.25, 0.5926], ["Pd", "2e", 0.6448, 0.25, 0.9574], ["P", "2e", 0.2444, 0.25, 0.9157], ["P", "2e", 0.7568, 0.25, 0.4175], ["P", "2e", 0.756, 0.25, 0.7505]], "relaxed_in": "r²SCAN", "starting_structure": "a calculated one from the Alexandria database"}, "ground_state": {"method": "r²SCAN", "program": "our DFT code", "energy_above_hull_meV_per_atom": 8, "magnetic_order": "none"}, "notes_on_the_results": {"notes": ["Within 1.5 eV of the Fermi level the density of states, per eV and atom and averaged over about 0.1 eV, is highest (0.94) at +1.35 eV. Within 1.5 eV of the Fermi level it is lowest (0.096) at +0.10 eV.", "The remaining notes are on the crystal's structure and ground state.", "The crystal lies 8 meV per atom above another structure of this formula, one built by analogy with a form of ScPtP, in space group Pnma."]}, "run_times": {"this_property": ["Our DFT code, r²SCAN single point with density of states (18 atoms, 216 k-points, 1,020-point k-mesh for the density of states): 94 s on 16 vCPUs (Intel Xeon)."]}}